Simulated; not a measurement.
{"formula": "CuC3NH4I", "space_group": "P-1", "property": "point defect", "of": {"defect": "S on N's site"}, "method": {"name": "r²SCAN+rVV10 supercell at one k-point, searched from several starting structures in PBEsol, relaxed in VASP, given its energies by single points in our DFT code, corrected for its size, and set against HSE06's band edges", "program": "VASP 6.6.1 for the supercells' structures, with our DFT code for their energies, our DFT code for the band edges and the permittivity, our DFT code for the search for higher spins, and pydefect 0.10.1 for the correction", "known_error": "Twenty donors' levels were 0.15 eV from measured ones on average, but the seven deeper than 0.1 eV were 0.4 off and the worst 1.4; formation energies were 0.5 eV off for Schottky and Frenkel pairs, nearly all in halides, and a like calculation of neutral oxygen vacancies was 0.8 eV off. All those tests but the oxygen vacancies' had VASP's energies for the supercells, and not our DFT code's. For those energies the cells weren't relaxed again in our DFT code, which would usually change the energies only slightly."}, "notes": ["Charges from +1 to −1 were calculated, in a supercell of 100 atoms whose images lie 10.3 Å apart. There, at one mean-value k-point, away from Γ, VASP relaxed nine defect structures with PBEsol, and then, with r²SCAN+rVV10, the best at each charge that the defect held. A relaxation stops, often at its first step in the second functional, once it is predicted to gain under 4 meV more in the first or 8 meV in the second, and that gain is counted. One that runs out of steps may have up to 50 meV left. The size correction (after Kumagai and Oba) uses a static permittivity of 4.2 to 5.9 by axis.", "The remaining notes are on the crystal's structure and ground state.", "Another structure of this formula may hold other molecules, as an isomer does, and then isn't a form of the same compound.", "r²SCAN binds monovalent Cu in halides too weakly against divalent Cu and the metal, by 0.3 to 0.5 eV for each Cu atom in our tests against measurement. So it makes the real CuCl, CuBr and CuI unstable, and halides with less Cu too stable.", "r²SCAN+rVV10 puts Cu's and Ag's filled d levels too high, so such a compound's gap is typically 0.6 to 1.1 eV too narrow, and can close."], "caution": "Some of these results are doubtful; see the notes after them.", "values": {"host_band_gap_eV": 2.03, "stable_charges": null, "transition_levels": [{"charges": "+1/0", "above_valence_band_eV": null, "below_conduction_band_eV": null}, {"charges": "0/-1", "above_valence_band_eV": 1.92, "below_conduction_band_eV": 0.1}], "formation_energy_with_fermi_level_at_valence_band_top_eV": {"+1": null, "0": 1.1, "-1": 3.03}, "formation_energy_with_fermi_level_in_mid_gap_eV": 1.1, "growth_for_these_energies": {"chemical_potentials_from_elements_at_0_K_eV": {"S": -0.67, "N": -1.03}, "in_equilibrium_with": ["the phases into which the crystal would decompose, in its place", "elemental C", "elemental Cu", "N₂ gas at 1000 K and 1 bar", "solid NH₄I from the Materials Project", "solid CH₄ from the Materials Project", "solid Cu₃S₂ (structure by analogy)"]}, "unpaired_electrons": {"+1": 0, "0": 1, "-1": 0}}, "structure": {"cell": {"a": 4.204, "b": 7.983, "c": 8.173, "alpha": 111.43, "beta": 102.87, "gamma": 93.07}, "sites": [["N", "2i", 0.1155, 0.1502, 0.1651], ["H", "2i", 0.1502, -0.0078, 0.7299], ["H", "2i", 0.2705, 0.4176, 0.032], ["H", "2i", 0.3819, 0.6455, 0.8532], ["H", "2i", 0.5077, 0.2731, 0.9037], ["Cu", "2i", 0.2769, 0.3587, 0.404], ["C", "2i", 0.0817, 0.9958, 0.8513], ["C", "2i", 0.1998, 0.1461, 0.0137], ["C", "2i", 0.4131, 0.3055, 0.0239], ["I", "2i", 0.1716, 0.6832, 0.407]], "relaxed_in": "r²SCAN+rVV10", "starting_structure": "a measured one from the Crystallography Open Database"}, "ground_state": {"method": "r²SCAN+rVV10", "program": "our DFT code", "energy_above_hull_meV_per_atom": 189, "magnetic_order": "none"}, "notes_on_the_results": {"notes": ["Aligned by the mean electrostatic potential, HSE06's valence-band top lies 0.64 eV below r²SCAN+rVV10's, and its conduction-band bottom 0.26 eV above r²SCAN+rVV10's, whose gap is 1.12 eV with the supercell's settings. These values leave out spin–orbit coupling, which narrows the ground state's gap by 0.06 eV. Unless it is said below, a deep level stays put while those edges move, so its depth changes by that edge's shift.", "The formation energies and levels are from single points in our DFT code with r²SCAN+rVV10, at the same k-point, on the structures that VASP relaxed: the perfect cell's and the defect's at charges of +1, 0 and −1. The elements' energies are our DFT code's too, as the chemical potentials are. The structures, the spins, the orbitals that decide which states count and the relaxation that follows a capture are VASP's. So are r²SCAN's own gap and band edges above.", "At a charge of +1, it has 2 C at 1.69 Å, where N had 2 C at 1.35 Å, and lies 0.3 Å off the site. At a charge of 0, with one unpaired electron and 69% of the atoms' spin on one N, two C and one S, it has 2 C at 1.73 Å, where N had 2 C at 1.35 Å, and lies 0.5 Å off the site. At a charge of −1, it has 2 C at 1.75 Å, where N had 2 C at 1.35 Å, and lies 0.7 Å off the site.", "By these energies the crystal can't form from H₂, I₂ and N₂ at 1000 K and 1 bar (−0.71 eV for H, −1.06 eV for I and −1.03 eV for N), so, of the growths that its competing phases allow, the one that needs the least of those gases is taken, whether or not it is the best. These energies put the crystal 189 meV per atom above its competing phases of other formulas, so it is taken as level with them, which narrows the chemical potentials' range or fixes them.", "Where a closed shell's last filled and first empty orbitals lay close in energy and were at least partly localised, our DFT code relaxed it in r²SCAN+rVV10 both without spin and as a triplet. For the charge of +1, where they lay 0.16 eV apart, the triplet puts a hole into the valence band, and so isn't counted as a state of the defect; its total energy is 0.15 eV higher than the closed shell's. For the charge of −1, where they lay 0.16 eV apart, the triplet puts an electron into the conduction band, and so isn't counted as a state of the defect; its total energy is 0.30 eV higher than the closed shell's. No state with opposed spins and no net moment was sought.", "The following capture's numbers are only for information, and aren't settled, since the energy of one of its two charges isn't. At a charge of +1 the defect can capture an electron from the conduction-band bottom, which frees 1.67 eV. The atoms then move, by 3.0 amu^½ Å in mass-weighted distance, and give 0.16 eV to phonons, so the emission peaks at 1.50 eV. Of that relaxation, 0.07 eV is the correction for the cell's size, mostly for the ions' polarisation beyond it. The motion and its forces are only those within the cell. By the forces that set off that motion, the phonons' mean energy is 98 meV. That makes the band 0.30 eV wide at half its height in the cold, and 0.30 eV at 300 K. The classical barrier to capture and the Huang–Rhys factor are too sensitive to the small forces that were left on the initial structure to be given. Any error in HSE06's gap passes into these energies. Stiff modes rule the phonons' mean energy, and far softer ones the atoms' motion, so a Huang–Rhys factor made from that energy couldn't be trusted. In our tests in GaN, this method's emission peaks were 0.15 to 0.9 eV too low.", "This method gives each carrier all of its band edge's move from r²SCAN to HSE06, or none of it, though a carrier may really take a part. Carriers that several atoms near the defect share are given none, which may leave the calculated state too low at a charge of +1. So the energy at a charge of +1 turns on that, and isn't settled. That leaves the list of stable charges and the level (+1/0) unsettled.", "These numbers aren't settled, and are only for information. The charges that came out stable are +1, 0 and −1. With the Fermi level at the valence-band top, the formation energy came out at 0.74 eV at a charge of +1. Counted from the valence-band top, the runs put the level (+1/0) at 0.36 eV.", "No growth is in equilibrium with so unstable a crystal. Its own atoms' chemical potentials are on average 0.19 eV higher than those that are used, and one element's may be many times that, which would shift the formation energies, but not the levels. The supercell's shape and volume were held, and the strain around this S reaches its images, so the formation energies may be too high or too low.", "The level (0/−1) lies inside r²SCAN's own conduction band, and would leave the gap if it moved with that edge to HSE06's. The level (0/−1) lies so near the conduction-band bottom that the charge −1 may not be stable. Only the nearest neighbours are listed, so longer bonds may be left out.", "The remaining notes are on the crystal's structure and ground state.", "Its volume ends 6% smaller than in the measured structure from which it began. The calculation leaves out thermal and zero-point expansion.", "Another structure of this formula, a measured one (COD 7217320) in space group Pcca, lies 5 meV per atom below the crystal."]}, "run_times": {"this_property": ["Our DFT code, r²SCAN single point (20 atoms, 48 k-points): 27 s on 4 vCPUs (Intel Xeon).", "Our DFT code, r²SCAN single point (20 atoms, 168 k-points): 22 s on 16 vCPUs (Intel Xeon).", "Our DFT code, r²SCAN single point with band energies, 4 runs (20 atoms): from 8 s (48 k-points, bands at 30 k-points) to 12 s (48 k-points, bands at 170 k-points) on 16 vCPUs (Intel Xeon), summing to 41 s.", "Our DFT code, HSE06 single point with band energies (20 atoms, 72 k-points, bands at 6 k-points): 5.3 min on 16 vCPUs (Intel Xeon).", "Our DFT code, r²SCAN DFPT Γ-point phonons, permittivity and Born charges with their ground state (20 atoms, 112 k-points, further k-points of its own for the field's response): 2.0 min on 16 vCPUs (Intel Xeon).", "pydefect, finite-size charge corrections, 11 runs: 2 to 4 s each on 4 vCPUs, summing to 27 s.", "Our DFT code, r²SCAN+rVV10 relaxation of a supercell's atoms, to compare its spins, 4 runs (100 atoms, 1 k-point): from 2.8 min (3 steps) to 14 min (spin-polarised, 7 steps) on 4 vCPUs (Intel Xeon), summing to 32 min.", "Our DFT code, r²SCAN+rVV10 single point, 4 runs (100 atoms, 1 k-point): from 29 s to 71 s (spin-polarised) on 4 vCPUs (Intel Xeon), summing to 2.9 min.", "Our DFT code, r²SCAN+rVV10 single point with band energies (20 atoms, 96 k-points, bands at 4 k-points): 43 s on 4 vCPUs (Intel Xeon).", "Its runs, timed or not, include those on the perfect crystal, and any on an element, but not those behind its hull of competing phases."]}}